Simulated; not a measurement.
{"series": "A free film of HfO2 with faces that come from the fluorite cube's {111}, 5 layers of cations thick, at its crystal's own lattice, with 1 × (HF taken up) on each face of the cell", "what_changes": "the phase and its face", "about": "These values are gathered from the members' own records, and the series may have further members that aren't given here. A pair of members is compared in the methods that have both. The methods disagree on it if two put it in opposite orders, each by more than any stated margin, and it's otherwise too close to tell if one is within that margin. Signs are counted likewise. A percentage is null where the mean size is within the margin. Agreement between methods doesn't show that they're right.", "quantities": [{"quantity": "the mean surface energy of its two faces, against free HF at 0 K, in J/m²", "methods_and_checks": ["Single points, in VASP unless another code is named, on r²SCAN+rVV10 structures that the learned potential PET-MAD searched, at 0 K with static nuclei. One-shot HSE06 is HSE06's energy and levels on r²SCAN+rVV10's orbitals, without self-consistency. It hasn't been checked against measurements. A search with twice the effort, from another seed, found a lower form, by over 0.02 J/m², in 3 of 34 films with an ending or moved ions that keep their phase. The largest gain was 0.09 J/m², or 8% of their mean surface energy. The records give the forms so found, but a film with no such start may have missed as much."], "members": [{"member": "cubic (Fm-3m), (111)", "note": "It has left its phase, as it was cut, and its middle fits the tetragonal (P4₂/nmc) crystal."}, {"member": "cubic P-43m (the rhombohedral R3m phase before any strain), (111)", "note": "It has left its phase, as it was cut, and its middle fits the tetragonal (P4₂/nmc) crystal. Its cut leaves two unlike faces."}, {"member": "monoclinic (P2₁/c), (-111)", "r²SCAN+rVV10": 0.682, "r²SCAN": 0.496, "PBEsol": 0.475, "LDA": 0.57, "one-shot HSE06": 0.454}, {"member": "monoclinic (P2₁/c), (111)", "r²SCAN+rVV10": 0.933, "r²SCAN": 0.725, "PBEsol": 0.684, "LDA": 0.808, "one-shot HSE06": 0.651}, {"member": "non-polar orthorhombic (Pbcn), (111)", "note": "A film that we count as having left this phase is 0.18 J/m² lower in r²SCAN+rVV10. Any faces with which it leaves its phase are passed over, so its faces needn't be those that it has at other thicknesses. The bare film that its change counts from is only metastable, 0.27 J/m² over one that has left the phase, in r²SCAN+rVV10.", "r²SCAN+rVV10": 0.8, "r²SCAN": 0.618, "PBEsol": 0.562, "LDA": 0.655, "one-shot HSE06": 0.549}, {"member": "polar orthorhombic (Pca2₁), (111)", "note": "Its faces have over 11 μC/cm² of uncancelled charge."}, {"member": "polar orthorhombic (Pmn2₁), (011)", "note": "It has left its phase, as it was cut, and its middle fits the monoclinic (P2₁/c) crystal."}, {"member": "polar orthorhombic (Pmn2₁), (110)", "r²SCAN+rVV10": 0.861, "r²SCAN": 0.646, "PBEsol": 0.611, "LDA": 0.743, "one-shot HSE06": 0.563}, {"member": "rhombohedral (R3), (111)", "note": "It has left its phase, as it was cut, and its middle fits the tetragonal (P4₂/nmc) crystal."}, {"member": "tetragonal (P4₂/nmc), (101)", "note": "The bare film that its change counts from is only metastable, 0.09 J/m² over one that has left the phase, in r²SCAN+rVV10.", "r²SCAN+rVV10": 0.668, "r²SCAN": 0.457, "PBEsol": 0.43, "LDA": 0.542, "one-shot HSE06": 0.389}], "agreement": {"margin": 0.02, "all methods": {"on_each_member's_sign": {"agree": 5, "disagree": 0}, "on_each_pair's_order": {"agree": 8, "disagree": 0, "too_close_to_tell": 2}}, "r²SCAN against r²SCAN+rVV10": {"on_each_member's_sign": {"agree": 5, "disagree": 0}, "on_each_pair's_order": {"agree": 9, "disagree": 0, "too_close_to_tell": 1}, "mean_difference": -0.2, "mean_absolute_difference_as_percent_of_the_mean_size": 25.4, "mean_absolute_difference_in_changes_between_members_as_percent_of_their_mean_size": 12.8}, "PBEsol against r²SCAN+rVV10": {"on_each_member's_sign": {"agree": 5, "disagree": 0}, "on_each_pair's_order": {"agree": 9, "disagree": 0, "too_close_to_tell": 1}, "mean_difference": -0.236, "mean_absolute_difference_as_percent_of_the_mean_size": 30.0, "mean_absolute_difference_in_changes_between_members_as_percent_of_their_mean_size": 13.7}, "LDA against r²SCAN+rVV10": {"on_each_member's_sign": {"agree": 5, "disagree": 0}, "on_each_pair's_order": {"agree": 9, "disagree": 0, "too_close_to_tell": 1}, "mean_difference": -0.125, "mean_absolute_difference_as_percent_of_the_mean_size": 15.9, "mean_absolute_difference_in_changes_between_members_as_percent_of_their_mean_size": 10.4}, "one-shot HSE06 against r²SCAN+rVV10": {"on_each_member's_sign": {"agree": 5, "disagree": 0}, "on_each_pair's_order": {"agree": 8, "disagree": 0, "too_close_to_tell": 2}, "mean_difference": -0.268, "mean_absolute_difference_as_percent_of_the_mean_size": 33.9, "mean_absolute_difference_in_changes_between_members_as_percent_of_their_mean_size": 24.1}}}, {"quantity": "the film's energy over the compound's usual crystal, against free HF at 0 K, in meV per cation", "methods_and_checks": ["Single points, in VASP unless another code is named, on r²SCAN+rVV10 structures that the learned potential PET-MAD searched, at 0 K with static nuclei. One-shot HSE06 is HSE06's energy and levels on r²SCAN+rVV10's orbitals, without self-consistency. It hasn't been checked against measurements. A search with twice the effort, from another seed, found a lower form, by over 0.02 J/m², in 3 of 34 films with an ending or moved ions that keep their phase. The largest gain was 0.09 J/m², or 8% of their mean surface energy. The records give the forms so found, but a film with no such start may have missed as much."], "members": [{"member": "cubic (Fm-3m), (111)", "note": "It has left its phase, as it was cut, and its middle fits the tetragonal (P4₂/nmc) crystal.", "r²SCAN+rVV10": 302.0, "r²SCAN": 264.7, "PBEsol": 243.5, "LDA": 250.0, "one-shot HSE06": 253.0}, {"member": "cubic P-43m (the rhombohedral R3m phase before any strain), (111)", "note": "It has left its phase, as it was cut, and its middle fits the tetragonal (P4₂/nmc) crystal. Its cut leaves two unlike faces.", "r²SCAN+rVV10": 306.4, "r²SCAN": 267.7, "PBEsol": 247.7, "LDA": 256.7, "one-shot HSE06": 256.7}, {"member": "monoclinic (P2₁/c), (-111)", "r²SCAN+rVV10": 185.3, "r²SCAN": 134.8, "PBEsol": 129.2, "LDA": 154.9, "one-shot HSE06": 123.3}, {"member": "monoclinic (P2₁/c), (111)", "r²SCAN+rVV10": 282.9, "r²SCAN": 220.0, "PBEsol": 207.4, "LDA": 245.1, "one-shot HSE06": 197.5}, {"member": "non-polar orthorhombic (Pbcn), (111)", "note": "A film that we count as having left this phase is 0.18 J/m² lower in r²SCAN+rVV10. Any faces with which it leaves its phase are passed over, so its faces needn't be those that it has at other thicknesses. The bare film that its change counts from is only metastable, 0.27 J/m² over one that has left the phase, in r²SCAN+rVV10.", "r²SCAN+rVV10": 360.5, "r²SCAN": 278.2, "PBEsol": 302.0, "LDA": 381.7, "one-shot HSE06": 230.2}, {"member": "polar orthorhombic (Pca2₁), (111)", "note": "Its faces have over 11 μC/cm² of uncancelled charge.", "r²SCAN+rVV10": 308.0, "r²SCAN": 262.3, "PBEsol": 251.0, "LDA": 272.3, "one-shot HSE06": 248.5}, {"member": "polar orthorhombic (Pmn2₁), (011)", "note": "It has left its phase, as it was cut, and its middle fits the monoclinic (P2₁/c) crystal.", "r²SCAN+rVV10": 208.2, "r²SCAN": 153.0, "PBEsol": 146.6, "LDA": 172.2, "one-shot HSE06": 132.1}, {"member": "polar orthorhombic (Pmn2₁), (110)", "r²SCAN+rVV10": 360.5, "r²SCAN": 313.0, "PBEsol": 293.1, "LDA": 317.2, "one-shot HSE06": 300.2}, {"member": "rhombohedral (R3), (111)", "note": "It has left its phase, as it was cut, and its middle fits the tetragonal (P4₂/nmc) crystal.", "r²SCAN+rVV10": 302.0, "r²SCAN": 264.0, "PBEsol": 243.7, "LDA": 251.2, "one-shot HSE06": 253.6}, {"member": "tetragonal (P4₂/nmc), (101)", "note": "The bare film that its change counts from is only metastable, 0.09 J/m² over one that has left the phase, in r²SCAN+rVV10.", "r²SCAN+rVV10": 314.2, "r²SCAN": 274.9, "PBEsol": 254.8, "LDA": 265.7, "one-shot HSE06": 264.0}], "agreement": {"margin": 3.0, "all methods": {"on_each_member's_sign": {"agree": 10, "disagree": 0}, "on_each_pair's_order": {"agree": 33, "disagree": 10, "too_close_to_tell": 2}}, "r²SCAN against r²SCAN+rVV10": {"on_each_member's_sign": {"agree": 10, "disagree": 0}, "on_each_pair's_order": {"agree": 39, "disagree": 0, "too_close_to_tell": 6}, "mean_difference": -49.7, "mean_absolute_difference_as_percent_of_the_mean_size": 17.0, "mean_absolute_difference_in_changes_between_members_as_percent_of_their_mean_size": 24.7}, "PBEsol against r²SCAN+rVV10": {"on_each_member's_sign": {"agree": 10, "disagree": 0}, "on_each_pair's_order": {"agree": 42, "disagree": 0, "too_close_to_tell": 3}, "mean_difference": -61.1, "mean_absolute_difference_as_percent_of_the_mean_size": 20.9, "mean_absolute_difference_in_changes_between_members_as_percent_of_their_mean_size": 9.5}, "LDA against r²SCAN+rVV10": {"on_each_member's_sign": {"agree": 10, "disagree": 0}, "on_each_pair's_order": {"agree": 41, "disagree": 1, "too_close_to_tell": 3}, "mean_difference": -36.3, "mean_absolute_difference_as_percent_of_the_mean_size": 13.8, "mean_absolute_difference_in_changes_between_members_as_percent_of_their_mean_size": 32.4}, "one-shot HSE06 against r²SCAN+rVV10": {"on_each_member's_sign": {"agree": 10, "disagree": 0}, "on_each_pair's_order": {"agree": 35, "disagree": 7, "too_close_to_tell": 3}, "mean_difference": -67.1, "mean_absolute_difference_as_percent_of_the_mean_size": 22.9, "mean_absolute_difference_in_changes_between_members_as_percent_of_their_mean_size": 41.1}}}, {"quantity": "the film's gap, in eV", "methods_and_checks": ["Single points, in VASP unless another code is named, on r²SCAN+rVV10 structures that the learned potential PET-MAD searched, at 0 K with static nuclei. One-shot HSE06 is HSE06's energy and levels on r²SCAN+rVV10's orbitals, without self-consistency. The crystals' ionisation energies in HSE06, one-shot or self-consistent, against 9 from photoemission on oxides and GaN: 7% off on average (our mark is 10%), and 3 are too large in size; the changes between them are 71% off (mark 50%), and 24 of 27 go the right way. This missed our marks. A search with twice the effort, from another seed, found a lower form, by over 0.02 J/m², in 3 of 34 films with an ending or moved ions that keep their phase. The largest gain was 0.09 J/m², or 8% of their mean surface energy. The records give the forms so found, but a film with no such start may have missed as much. With hydrogen on the faces, the levels depend on which of several nearly tied arrangements is lowest. In 33 of our first 94 watered films with several forms, those within 0.1 eV of each other differed by over 0.5 eV in the vacuum's step, and by up to 1.9 eV, or 30% of an ionisation energy. One-shot gaps are wider than self-consistent ones by 10% in TiO2, 32% in CeO2, and within 5% of them in our other compounds that had both."], "members": [{"member": "cubic (Fm-3m), (111)", "note": "It has left its phase, as it was cut, and its middle fits the tetragonal (P4₂/nmc) crystal.", "r²SCAN+rVV10": 4.91, "one-shot HSE06": 6.12}, {"member": "cubic P-43m (the rhombohedral R3m phase before any strain), (111)", "note": "It has left its phase, as it was cut, and its middle fits the tetragonal (P4₂/nmc) crystal. Its cut leaves two unlike faces.", "r²SCAN+rVV10": 5.03, "one-shot HSE06": 6.25}, {"member": "monoclinic (P2₁/c), (-111)", "r²SCAN+rVV10": 4.71, "one-shot HSE06": 5.91}, {"member": "monoclinic (P2₁/c), (111)", "r²SCAN+rVV10": 4.67, "one-shot HSE06": 5.87}, {"member": "non-polar orthorhombic (Pbcn), (111)", "note": "A film that we count as having left this phase is 0.18 J/m² lower in r²SCAN+rVV10. Any faces with which it leaves its phase are passed over, so its faces needn't be those that it has at other thicknesses. The bare film that its change counts from is only metastable, 0.27 J/m² over one that has left the phase, in r²SCAN+rVV10.", "r²SCAN+rVV10": 5.02, "one-shot HSE06": 6.25}, {"member": "polar orthorhombic (Pca2₁), (111)", "note": "Its faces have over 11 μC/cm² of uncancelled charge.", "r²SCAN+rVV10": 3.06, "one-shot HSE06": 4.3}, {"member": "polar orthorhombic (Pmn2₁), (011)", "note": "It has left its phase, as it was cut, and its middle fits the monoclinic (P2₁/c) crystal.", "r²SCAN+rVV10": 4.72, "one-shot HSE06": 5.97}, {"member": "polar orthorhombic (Pmn2₁), (110)", "r²SCAN+rVV10": 4.38, "one-shot HSE06": 5.61}, {"member": "rhombohedral (R3), (111)", "note": "It has left its phase, as it was cut, and its middle fits the tetragonal (P4₂/nmc) crystal.", "r²SCAN+rVV10": 5.03, "one-shot HSE06": 6.25}, {"member": "tetragonal (P4₂/nmc), (101)", "note": "The bare film that its change counts from is only metastable, 0.09 J/m² over one that has left the phase, in r²SCAN+rVV10.", "r²SCAN+rVV10": 4.95, "one-shot HSE06": 6.17}], "agreement": {"margin": 0.05, "one-shot HSE06 against r²SCAN+rVV10": {"on_each_member's_sign": {"agree": 10, "disagree": 0}, "on_each_pair's_order": {"agree": 38, "disagree": 0, "too_close_to_tell": 7}, "mean_difference": 1.22, "mean_absolute_difference_as_percent_of_the_mean_size": 26.3, "mean_absolute_difference_in_changes_between_members_as_percent_of_their_mean_size": 3.4}}}, {"quantity": "the crystal's ionisation energy through the film's faces, as their mean, in eV", "methods_and_checks": ["Single points, in VASP unless another code is named, on r²SCAN+rVV10 structures that the learned potential PET-MAD searched, at 0 K with static nuclei. One-shot HSE06 is HSE06's energy and levels on r²SCAN+rVV10's orbitals, without self-consistency. The crystals' ionisation energies in HSE06, one-shot or self-consistent, against 9 from photoemission on oxides and GaN: 7% off on average (our mark is 10%), and 3 are too large in size; the changes between them are 71% off (mark 50%), and 24 of 27 go the right way. This missed our marks. A search with twice the effort, from another seed, found a lower form, by over 0.02 J/m², in 3 of 34 films with an ending or moved ions that keep their phase. The largest gain was 0.09 J/m², or 8% of their mean surface energy. The records give the forms so found, but a film with no such start may have missed as much. With hydrogen on the faces, the levels depend on which of several nearly tied arrangements is lowest. In 33 of our first 94 watered films with several forms, those within 0.1 eV of each other differed by over 0.5 eV in the vacuum's step, and by up to 1.9 eV, or 30% of an ionisation energy. One-shot gaps are wider than self-consistent ones by 10% in TiO2, 32% in CeO2, and within 5% of them in our other compounds that had both."], "members": [{"member": "cubic (Fm-3m), (111)", "note": "It has left its phase, as it was cut, and its middle fits the tetragonal (P4₂/nmc) crystal."}, {"member": "cubic P-43m (the rhombohedral R3m phase before any strain), (111)", "note": "It has left its phase, as it was cut, and its middle fits the tetragonal (P4₂/nmc) crystal. Its cut leaves two unlike faces."}, {"member": "monoclinic (P2₁/c), (-111)", "r²SCAN+rVV10": 6.88, "one-shot HSE06": 7.62}, {"member": "monoclinic (P2₁/c), (111)", "r²SCAN+rVV10": 7.73, "one-shot HSE06": 8.47}, {"member": "non-polar orthorhombic (Pbcn), (111)", "note": "A film that we count as having left this phase is 0.18 J/m² lower in r²SCAN+rVV10. Any faces with which it leaves its phase are passed over, so its faces needn't be those that it has at other thicknesses. The bare film that its change counts from is only metastable, 0.27 J/m² over one that has left the phase, in r²SCAN+rVV10.", "r²SCAN+rVV10": 8.05, "one-shot HSE06": 8.78}, {"member": "polar orthorhombic (Pca2₁), (111)", "note": "Its faces have over 11 μC/cm² of uncancelled charge."}, {"member": "polar orthorhombic (Pmn2₁), (011)", "note": "It has left its phase, as it was cut, and its middle fits the monoclinic (P2₁/c) crystal."}, {"member": "polar orthorhombic (Pmn2₁), (110)", "r²SCAN+rVV10": 7.68, "one-shot HSE06": 8.44}, {"member": "rhombohedral (R3), (111)", "note": "It has left its phase, as it was cut, and its middle fits the tetragonal (P4₂/nmc) crystal."}, {"member": "tetragonal (P4₂/nmc), (101)", "note": "The bare film that its change counts from is only metastable, 0.09 J/m² over one that has left the phase, in r²SCAN+rVV10.", "r²SCAN+rVV10": 7.87, "one-shot HSE06": 8.58}], "agreement": {"margin": 0.05, "one-shot HSE06 against r²SCAN+rVV10": {"on_each_member's_sign": {"agree": 5, "disagree": 0}, "on_each_pair's_order": {"agree": 9, "disagree": 0, "too_close_to_tell": 1}, "mean_difference": 0.736, "mean_absolute_difference_as_percent_of_the_mean_size": 9.6, "mean_absolute_difference_in_changes_between_members_as_percent_of_their_mean_size": 4.3}}}, {"quantity": "the energy of the change from the bare film, against free HF at 0 K, in eV for each (HF taken up)", "methods_and_checks": ["Single points, in VASP unless another code is named, on r²SCAN+rVV10 structures that the learned potential PET-MAD searched, at 0 K with static nuclei. One-shot HSE06 is HSE06's energy and levels on r²SCAN+rVV10's orbitals, without self-consistency. It hasn't been checked against measurements. A search with twice the effort, from another seed, found a lower form, by over 0.02 J/m², in 3 of 34 films with an ending or moved ions that keep their phase. The largest gain was 0.09 J/m², or 8% of their mean surface energy. The records give the forms so found, but a film with no such start may have missed as much."], "members": [{"member": "cubic (Fm-3m), (111)", "note": "It has left its phase, as it was cut, and its middle fits the tetragonal (P4₂/nmc) crystal.", "r²SCAN+rVV10": -2.705, "r²SCAN": -2.675, "PBEsol": -2.46, "LDA": -2.729, "one-shot HSE06": -2.544}, {"member": "cubic P-43m (the rhombohedral R3m phase before any strain), (111)", "note": "It has left its phase, as it was cut, and its middle fits the tetragonal (P4₂/nmc) crystal. Its cut leaves two unlike faces.", "r²SCAN+rVV10": -2.57, "r²SCAN": -2.512, "PBEsol": -2.341, "LDA": -2.653, "one-shot HSE06": -2.396}, {"member": "monoclinic (P2₁/c), (-111)", "r²SCAN+rVV10": -2.238, "r²SCAN": -2.085, "PBEsol": -1.912, "LDA": -2.248, "one-shot HSE06": -1.84}, {"member": "monoclinic (P2₁/c), (111)", "r²SCAN+rVV10": -2.417, "r²SCAN": -2.311, "PBEsol": -2.176, "LDA": -2.535, "one-shot HSE06": -2.122}, {"member": "non-polar orthorhombic (Pbcn), (111)", "note": "A film that we count as having left this phase is 0.18 J/m² lower in r²SCAN+rVV10. Any faces with which it leaves its phase are passed over, so its faces needn't be those that it has at other thicknesses. The bare film that its change counts from is only metastable, 0.27 J/m² over one that has left the phase, in r²SCAN+rVV10.", "r²SCAN+rVV10": -2.724, "r²SCAN": -2.614, "PBEsol": -2.429, "LDA": -2.752, "one-shot HSE06": -2.421}, {"member": "polar orthorhombic (Pca2₁), (111)", "note": "Its faces have over 11 μC/cm² of uncancelled charge.", "r²SCAN+rVV10": -2.311, "r²SCAN": -2.204, "PBEsol": -2.077, "LDA": -2.441, "one-shot HSE06": -2.037}, {"member": "polar orthorhombic (Pmn2₁), (110)", "r²SCAN+rVV10": -2.325, "r²SCAN": -2.234, "PBEsol": -2.112, "LDA": -2.435, "one-shot HSE06": -2.119}, {"member": "tetragonal (P4₂/nmc), (101)", "note": "The bare film that its change counts from is only metastable, 0.09 J/m² over one that has left the phase, in r²SCAN+rVV10.", "r²SCAN+rVV10": -2.48, "r²SCAN": -2.397, "PBEsol": -2.265, "LDA": -2.61, "one-shot HSE06": -2.271}], "agreement": {"margin": 0.03, "all methods": {"on_each_member's_sign": {"agree": 8, "disagree": 0}, "on_each_pair's_order": {"agree": 24, "disagree": 0, "too_close_to_tell": 4}}, "r²SCAN against r²SCAN+rVV10": {"on_each_member's_sign": {"agree": 8, "disagree": 0}, "on_each_pair's_order": {"agree": 26, "disagree": 0, "too_close_to_tell": 2}, "mean_difference": 0.0923, "mean_absolute_difference_as_percent_of_the_mean_size": 3.7, "mean_absolute_difference_in_changes_between_members_as_percent_of_their_mean_size": 19.6}, "PBEsol against r²SCAN+rVV10": {"on_each_member's_sign": {"agree": 8, "disagree": 0}, "on_each_pair's_order": {"agree": 26, "disagree": 0, "too_close_to_tell": 2}, "mean_difference": 0.25, "mean_absolute_difference_as_percent_of_the_mean_size": 10.1, "mean_absolute_difference_in_changes_between_members_as_percent_of_their_mean_size": 20.2}, "LDA against r²SCAN+rVV10": {"on_each_member's_sign": {"agree": 8, "disagree": 0}, "on_each_pair's_order": {"agree": 26, "disagree": 0, "too_close_to_tell": 2}, "mean_difference": -0.0791, "mean_absolute_difference_as_percent_of_the_mean_size": 3.2, "mean_absolute_difference_in_changes_between_members_as_percent_of_their_mean_size": 27.0}, "one-shot HSE06 against r²SCAN+rVV10": {"on_each_member's_sign": {"agree": 8, "disagree": 0}, "on_each_pair's_order": {"agree": 24, "disagree": 0, "too_close_to_tell": 4}, "mean_difference": 0.253, "mean_absolute_difference_as_percent_of_the_mean_size": 10.2, "mean_absolute_difference_in_changes_between_members_as_percent_of_their_mean_size": 42.7}}}, {"quantity": "the mean surface stress, in N/m", "methods_and_checks": ["Single points, in VASP unless another code is named, on r²SCAN+rVV10 structures that the learned potential PET-MAD searched, at 0 K with static nuclei. One-shot HSE06 is HSE06's energy and levels on r²SCAN+rVV10's orbitals, without self-consistency. It hasn't been checked against measurements. A search with twice the effort, from another seed, found a lower form, by over 0.02 J/m², in 3 of 34 films with an ending or moved ions that keep their phase. The largest gain was 0.09 J/m², or 8% of their mean surface energy. The records give the forms so found, but a film with no such start may have missed as much."], "members": [{"member": "cubic (Fm-3m), (111)", "note": "It has left its phase, as it was cut, and its middle fits the tetragonal (P4₂/nmc) crystal."}, {"member": "cubic P-43m (the rhombohedral R3m phase before any strain), (111)", "note": "It has left its phase, as it was cut, and its middle fits the tetragonal (P4₂/nmc) crystal. Its cut leaves two unlike faces."}, {"member": "monoclinic (P2₁/c), (-111)", "r²SCAN+rVV10": 3.17}, {"member": "monoclinic (P2₁/c), (111)", "r²SCAN+rVV10": 2.91}, {"member": "non-polar orthorhombic (Pbcn), (111)", "note": "A film that we count as having left this phase is 0.18 J/m² lower in r²SCAN+rVV10. Any faces with which it leaves its phase are passed over, so its faces needn't be those that it has at other thicknesses. The bare film that its change counts from is only metastable, 0.27 J/m² over one that has left the phase, in r²SCAN+rVV10.", "r²SCAN+rVV10": 1.4}, {"member": "polar orthorhombic (Pca2₁), (111)", "note": "Its faces have over 11 μC/cm² of uncancelled charge."}, {"member": "polar orthorhombic (Pmn2₁), (011)", "note": "It has left its phase, as it was cut, and its middle fits the monoclinic (P2₁/c) crystal."}, {"member": "polar orthorhombic (Pmn2₁), (110)", "r²SCAN+rVV10": 3.17}, {"member": "rhombohedral (R3), (111)", "note": "It has left its phase, as it was cut, and its middle fits the tetragonal (P4₂/nmc) crystal."}, {"member": "tetragonal (P4₂/nmc), (101)", "note": "The bare film that its change counts from is only metastable, 0.09 J/m² over one that has left the phase, in r²SCAN+rVV10.", "r²SCAN+rVV10": 2.86}]}, {"quantity": "the vacuum's level beside the polarisation's negative face, over that beside its positive one, in eV", "methods_and_checks": ["Single points, in VASP unless another code is named, on r²SCAN+rVV10 structures that the learned potential PET-MAD searched, at 0 K with static nuclei. One-shot HSE06 is HSE06's energy and levels on r²SCAN+rVV10's orbitals, without self-consistency. It hasn't been checked against measurements. A search with twice the effort, from another seed, found a lower form, by over 0.02 J/m², in 3 of 34 films with an ending or moved ions that keep their phase. The largest gain was 0.09 J/m², or 8% of their mean surface energy. The records give the forms so found, but a film with no such start may have missed as much. With hydrogen on the faces, the levels depend on which of several nearly tied arrangements is lowest. In 33 of our first 94 watered films with several forms, those within 0.1 eV of each other differed by over 0.5 eV in the vacuum's step, and by up to 1.9 eV, or 30% of an ionisation energy."], "members": [{"member": "polar orthorhombic (Pca2₁), (111)", "note": "Its faces have over 11 μC/cm² of uncancelled charge.", "r²SCAN+rVV10": 2.2, "r²SCAN": 2.2, "PBEsol": 1.99, "LDA": 1.97}, {"member": "polar orthorhombic (Pmn2₁), (011)", "note": "It has left its phase, as it was cut, and its middle fits the monoclinic (P2₁/c) crystal.", "r²SCAN+rVV10": 0.13, "r²SCAN": 0.13, "PBEsol": 0.09, "LDA": 0.07}, {"member": "rhombohedral (R3), (111)", "note": "It has left its phase, as it was cut, and its middle fits the tetragonal (P4₂/nmc) crystal.", "r²SCAN+rVV10": 0.0, "r²SCAN": 0.0, "PBEsol": 0.0, "LDA": 0.0}], "agreement": {"margin": 0.05, "all methods": {"on_each_member's_sign": {"agree": 2, "disagree": 0, "too_close_to_tell": 1}, "on_each_pair's_order": {"agree": 3, "disagree": 0}}, "r²SCAN against r²SCAN+rVV10": {"on_each_member's_sign": {"agree": 2, "disagree": 0, "too_close_to_tell": 1}, "on_each_pair's_order": {"agree": 3, "disagree": 0}, "mean_difference": 0.0, "mean_absolute_difference_as_percent_of_the_mean_size": 0.0, "mean_absolute_difference_in_changes_between_members_as_percent_of_their_mean_size": 0.0}, "PBEsol against r²SCAN+rVV10": {"on_each_member's_sign": {"agree": 2, "disagree": 0, "too_close_to_tell": 1}, "on_each_pair's_order": {"agree": 3, "disagree": 0}, "mean_difference": -0.0833, "mean_absolute_difference_as_percent_of_the_mean_size": 10.7, "mean_absolute_difference_in_changes_between_members_as_percent_of_their_mean_size": 9.5}, "LDA against r²SCAN+rVV10": {"on_each_member's_sign": {"agree": 2, "disagree": 0, "too_close_to_tell": 1}, "on_each_pair's_order": {"agree": 3, "disagree": 0}, "mean_difference": -0.0967, "mean_absolute_difference_as_percent_of_the_mean_size": 12.4, "mean_absolute_difference_in_changes_between_members_as_percent_of_their_mean_size": 10.5}}}, {"quantity": "the polar shift in the film's middle, as a percentage of the crystal's", "methods_and_checks": ["Single points, in VASP unless another code is named, on r²SCAN+rVV10 structures that the learned potential PET-MAD searched, at 0 K with static nuclei. One-shot HSE06 is HSE06's energy and levels on r²SCAN+rVV10's orbitals, without self-consistency. It hasn't been checked against measurements. A search with twice the effort, from another seed, found a lower form, by over 0.02 J/m², in 3 of 34 films with an ending or moved ions that keep their phase. The largest gain was 0.09 J/m², or 8% of their mean surface energy. The records give the forms so found, but a film with no such start may have missed as much. With hydrogen on the faces, the levels depend on which of several nearly tied arrangements is lowest. In 33 of our first 94 watered films with several forms, those within 0.1 eV of each other differed by over 0.5 eV in the vacuum's step, and by up to 1.9 eV, or 30% of an ionisation energy."], "members": [{"member": "polar orthorhombic (Pca2₁), (111)", "note": "Its faces have over 11 μC/cm² of uncancelled charge.", "r²SCAN+rVV10": 72.0}, {"member": "polar orthorhombic (Pmn2₁), (011)", "note": "It has left its phase, as it was cut, and its middle fits the monoclinic (P2₁/c) crystal."}, {"member": "polar orthorhombic (Pmn2₁), (110)", "r²SCAN+rVV10": 99.0}, {"member": "rhombohedral (R3), (111)", "note": "It has left its phase, as it was cut, and its middle fits the tetragonal (P4₂/nmc) crystal."}]}]}